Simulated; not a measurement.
{"formula": "MgGa4O7", "space_group": "C2/c", "property": "point defect", "of": {"defect": "O vacancy", "site": ["O", "4e", 0, 0.4541, 0.25]}, "method": {"name": "DD-RSH-CAM supercell at one k-point, with the atoms held where r²SCAN left them after a search in PBEsol, and corrected for its size", "program": "VASP 6.6.1, with our DFT code for the band gap and the permittivities, and pydefect 0.10.1 for the correction", "known_error": "Seven anion vacancies' levels were 0.2 eV from measured ones on average."}, "notes": ["Only the nearest neighbours are listed, so longer bonds may be left out.", "In our tests on nine oxides of Zn, Cd or main-group metals, DD-RSH-CAM's gap was always wider than the measured one, by 0.7 eV on average. So this gap may be too wide, and levels may lie nearer one edge or both than is given.", "The remaining notes are on the crystal's structure and ground state.", "The gap in r²SCAN is typically 20 to 30% too narrow, by our tests."], "caution": "Some of these results are doubtful; see the notes after them.", "structure": {"cell": {"a": 12.581, "b": 8.856, "c": 5.471, "beta": 104.97}, "sites": [["Mg", "4e", 0, 0.2194, 0.25], ["Ga", "8f", 0.1212, 0.4359, 0.7133], ["Ga", "8f", 0.1465, 0.0836, 0.8319], ["O", "4e", 0, 0.4541, 0.25], ["O", "8f", 0.1014, 0.2414, 0.6141], ["O", "8f", 0.1053, 0.0849, 0.1302], ["O", "8f", 0.1994, 0.4364, 0.0553]], "relaxed_in": "r²SCAN", "starting_structure": "a guess, made by putting other elements into another crystal's structure, and relaxing or resizing it with learned potentials"}, "values": {"host_band_gap_eV": 6.49, "stable_charges": [2, 0], "further_charges_may_be_stable": true, "transition_levels": [{"charges": "+2/0", "above_valence_band_eV": 4.5, "below_conduction_band_eV": 1.99}]}, "ground_state": {"method": "r²SCAN", "program": "our DFT code", "energy_above_hull_meV_per_atom": 41, "magnetic_order": "none"}, "notes_on_the_results": {"notes": ["Charges from +2 to 0 were calculated, in a supercell of 96 atoms whose images lie 10.4 Å apart. There, at one mean-value k-point, away from Γ, VASP relaxed ten defect structures with PBEsol, and then, with r²SCAN, the best at each charge that the defect held. A relaxation stops, often at its first step in the second functional, once it is predicted to gain under 4 meV more in the first or 8 meV in the second, and that gain is counted. One that runs out of steps may have up to 50 meV left. The size correction (after Kumagai and Oba) uses a static permittivity of 6 to 26 by axis. Of three sites it is on the one that is lowest at a charge of +2, by 0.51 and 0.72 eV in PBEsol. Its other charges were started only there, and on another site its levels may differ. Of the four sites that O has, only three were calculated.", "VASP then ran DD-RSH-CAM on three of the defect's structures and on the perfect cell, with the atoms held. Those are the states that were stable in r²SCAN or might become so, and the hybrid hasn't tested any other charge. The valence-band top is the perfect cell's highest level, moved by r²SCAN's step from its k-point to the true top, and the gap of 6.5 eV is DD-RSH-CAM's by our DFT code. DD-RSH-CAM's share of exact exchange falls from 100% at short range to 31% at long range, which is the inverse of the crystal's electronic permittivity, and is half way between at 0.3 Å.", "As the Fermi level rises through the gap, the defect's charge goes from +2 to 0. (+2/0) lies 4.50 eV above the valence-band top and 1.99 eV below the conduction-band bottom. It takes more than one electron at once (negative U), and there the charge +1 lies 0.83 eV higher. No negative state was found to be stable in the gap.", "Counting from the valence-band top, the study from r²SCAN's energies, in HSE06's gap of 4.5 eV, has (+2/0) at 2.85 eV. That puts (+2/0) 1.66 eV below HSE06's conduction-band bottom.", "At a charge of +2, one Ga atom nearby moves 1.1 Å away from the site, and then has 4 O at 1.78 to 2.01 Å, while one other Ga atom moves 1.1 Å away from the site. At a charge of 0, its 2 nearest Ga (at first 1.86 Å away) move about 0.25 Å inwards, and its nearest Mg (at first 2.08 Å away) moves about 0.15 Å outwards.", "No run was made at a negative charge, since the search stops where PBEsol shows no level of the defect's own for more electrons, so such a state isn't ruled out."]}, "run_times": {"this_property": ["Our DFT code, r²SCAN DFPT permittivity and Born charges with their ground state (24 atoms, 36 k-points, further k-points of its own for the field's response): 33 s on 16 vCPUs (AMD EPYC).", "Our DFT code, RPA@r²SCAN dielectric matrix at one q-point with its ground state (24 atoms, 2 k-points, 1,228 empty bands, 150 eV screening cutoff): 51 s on 16 vCPUs (Intel Xeon).", "Our DFT code, DD-RSH-CAM single point (24 atoms, 30 k-points): 2.0 min on 16 vCPUs (Intel Xeon).", "Our DFT code, DD-RSH-CAM's screened stand-in single point with band energies (24 atoms, 30 k-points, bands at 2 k-points): 2.7 min on 16 vCPUs (Intel Xeon).", "Our DFT code, r²SCAN single point (24 atoms, 36 k-points): 10 s on 4 vCPUs (Intel Xeon).", "Our DFT code, HSE06 single point with band energies (24 atoms, 30 k-points, bands at 2 k-points): 93 s on 16 vCPUs (Intel Xeon).", "Our DFT code, r²SCAN single point with band energies (24 atoms, 64 k-points, bands at 4 k-points): 21 s on 4 vCPUs (Intel Xeon).", "Our DFT code, r²SCAN DFPT Γ-point phonons, permittivity and Born charges with their ground state (24 atoms, 36 k-points, further k-points of its own for the field's response): 65 s on 16 vCPUs (AMD EPYC).", "pydefect, finite-size charge corrections, 10 runs: 2 to 4 s each on 4 vCPUs (AMD EPYC), summing to 27 s.", "Its runs, timed or not, include those on the perfect crystal, and the semilocal search for the defect's structures."]}}